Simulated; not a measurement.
{"formula": "Rb2MgGeCl6", "space_group": "Fm-3m", "property": "orbital make-up of the electronic states", "method": {"name": "r²SCAN+rVV10, with Löwdin's projections of the states", "program": "our DFT code", "known_error": "In our tests on 61 crystals, our DFT code and VASP agreed within 0.05 eV on a centre and 1 point on a share nine times in ten, but another choice of orbitals often changes a share by 10 to 60% of itself, and typically moves a centre by 0.1 eV, or by 0.3 for an early metal's d and 0.7 for a metal's p."}, "notes": ["Our DFT code projects the states on free atoms' orbitals, made orthogonal by Löwdin's method, and our own script averages over energy, so counts and shares are approximate.", "A shell's centre is the mean energy of the middle 80% of its filled states, over all its element's atoms, and its marks are the means around their 10% and 90% points. Its count includes its share of the bonds, so a formally empty shell has one too.", "Energies are from the valence-band top, and states are counted down to −17 eV. A shell may have gaps between its marks, so its centre is a mean and needn't be a level. Weight in a distant band can pull a mark far out, and the centre too.", "The shares of the highest filled and the lowest empty state are means over any states that are degenerate with them. Those within 0.3 eV can differ, since a flatter band nearby can outweigh that state.", "The rest of the states lies in shells that aren't named, such as most elements' outer s, or in no orbital, as between the atoms. Most metals' empty p shells aren't projected on, so their neighbours' counts and shares take in part of that weight.", "These states are calculated without spin–orbit coupling, which would split Rb 4p.", "The remaining notes are on the crystal's structure and ground state.", "The gap of a halide in r²SCAN+rVV10 is typically 25 to 35% too narrow, by our tests."], "values": {"filled_shells": {"Rb 4p": {"electrons_per_atom": 6.0, "centre_eV": -9.62, "lower_mark_eV": -9.7, "upper_mark_eV": -9.6}, "Ge 4s": {"electrons_per_atom": 1.9, "centre_eV": -5.42, "lower_mark_eV": -9.6, "upper_mark_eV": -0.2}, "Ge 4p": {"electrons_per_atom": 1.5, "centre_eV": null, "lower_mark_eV": null, "upper_mark_eV": -2.9}, "Cl 3p": {"electrons_per_atom": 5.6, "centre_eV": -2.31, "lower_mark_eV": -4.1, "upper_mark_eV": -1.3}}, "shares_within_0.3_eV_of_the_valence_band_top_percent": {"Cl 3p": 66, "Ge 4s": 31, "the rest": 4}, "shares_within_0.3_eV_of_the_conduction_band_bottom_percent": {"Ge 4p": 61, "Cl 3p": 6, "the rest": 33}, "shares_of_the_highest_filled_state_percent": {"Cl 3p": 67, "Ge 4s": 31, "the rest": 3}, "shares_of_the_lowest_empty_state_percent": {"Ge 4p": 61, "Cl 3p": 3, "the rest": 36}}, "structure": {"cell": {"a": 10.194}, "sites": [["Rb", "8c", 0.25, 0.25, 0.25], ["Mg", "4a", 0, 0, 0], ["Ge", "4b", 0.5, 0.5, 0.5], ["Cl", "24e", 0.2434, 0, 0]], "relaxed_in": "r²SCAN+rVV10", "starting_structure": "a calculated one from the Alexandria database"}, "ground_state": {"method": "r²SCAN+rVV10", "program": "our DFT code", "energy_above_hull_meV_per_atom": 41, "magnetic_order": "none"}, "notes_on_the_results": {"notes": ["Part of Ge 4p lies far down, among the s bands, which pull its lower mark down to −14.6 eV, and can pull its centre too, which comes out at −5.77 eV, so neither is given as a value.", "The highest energy at which Rb 4p holds most of the states is −9.55 eV, and the next band begins 1.65 eV above that."]}, "run_times": {"this_property": ["Our DFT code, r²SCAN+rVV10 single point with density of states (10 atoms, 5×5×5 k-mesh, 10×10×10 k-mesh for the density of states): 9 s on 16 vCPUs (Intel Xeon)."]}}